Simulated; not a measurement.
{"formula": "Ti2MoC2", "space_group": "C2/m", "property": "surface energy and work function", "of": {"face": "(2 0 -1)", "termination": "Mo, with Ti2C2 at 0.12 Å beneath it as cut"}, "method": {"name": "r²SCAN on a slab", "program": "dft", "known_error": "In our r²SCAN tests, work functions were 0.2 eV too low on average and up to 0.7 (37 faces of 16 crystals), and five elements' mean surface energies within 21% of measurement; compounds' are untested."}, "notes": ["The surface stress is rough: in our test on one face of a metal, it went from 0.8 to 1.9 N/m with the mesh and the thickness.", "The cut breaks 21.8 Ti–Mo (2.94 to 3.05 Å), 18.2 Ti–Ti (3.05 to 3.15 Å), 7.3 Mo–C (2.05 Å), 7.3 Ti–C (2.15 Å) and 3.6 Mo–Mo (2.84 Å) bonds per nm², for the two new faces together.", "The slab is bare and stoichiometric. A learned potential (PET-OMat) chose its cut and starting positions, from which r²SCAN relaxed it. A reconstruction may have been missed, and no other thickness was tried."], "structure": {"cell": {"a": 9.547, "b": 4.356, "c": 6.036, "beta": 109.54}, "sites": [["Ti", "4i", 0.0064, 0, 0.2423], ["Ti", "4i", 0.3356, 0, 0.9222], ["Mo", "4i", 0.3424, 0, 0.4125], ["C", "4i", 0.1661, 0, 0.0844], ["C", "4i", 0.4996, 0, 0.2508]], "relaxed_in": "r²SCAN", "starting_structure": "a calculated one from the Alexandria database", "slab": {"atoms": 30, "thickness_A": 12.9, "surface_cell": {"a": 4.36, "b": 6.69, "gamma": 71.0}}}, "values": {"surface_energy_J_per_m2": 1.82, "work_function_eV": 3.96, "tensile_surface_stress_averaged_over_directions_N_per_m": 1.8, "outer_atoms_move_out_from_slab_middle_A": {"Mo": -0.61}}, "ground_state": {"method": "r²SCAN", "program": "dft", "energy_above_hull_meV_per_atom": 126, "magnetic_order": "none"}, "run_times": {"this_property": ["The learned potential PET-OMat, first guess at the structure, which DFT may not use (10 atoms): 12 s on 4 vCPUs (Intel Xeon).", "The learned potential PET-OMat, screening and relaxations of candidate slabs, 3 runs (at most 112 atoms): from 51 s (1 face) to 2.5 min (15 faces) on 16 vCPUs, summing to 4.7 min.", "r²SCAN relaxation in a fixed cell, 3 runs (cell with vacuum): from 46 s (50 atoms, 24 k-points, 8 steps) to 55 s (30 atoms, 81 k-points, 6 steps) on 16 vCPUs, summing to 2.5 min.", "r²SCAN single point, 2 runs: 3 s (30 atoms, 169 k-points, cell with vacuum) and 3 s (10 atoms, 2,015 k-points) on one H100 GPU.", "r²SCAN single point, 2 runs (10 atoms): 40 s (1,620 k-points) and 1.7 min (2,704 k-points) on 4 vCPUs (Intel Xeon 6975P-C).", "r²SCAN single point, 2 runs (50 atoms, cell with vacuum): 44 s (54 k-points) and 52 s (65 k-points) on 16 vCPUs (AMD EPYC).", "Together these used 2.5 vCPU-hours and 7 s of an H100.", "These runs were for 3 cuts of its faces together."]}}